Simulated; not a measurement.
{"formula": "WGe2", "space_group": "Pnma", "property": "surface energy and work function", "of": {"face": "(1 0 0)", "termination": "Ge, with Ge at 0.44 Å and 2 W at 1.18 Å beneath it as cut"}, "method": {"name": "r²SCAN on a slab", "program": "dft", "known_error": "In our r²SCAN tests, work functions were 0.2 eV too low on average and up to 0.7 (37 faces of 16 crystals), and five elements' mean surface energies within 21% of measurement; compounds' are untested."}, "notes": ["The surface stress is rough: in our test on one face of a metal, it went from 0.8 to 1.9 N/m with the mesh and the thickness.", "The cut breaks 20.3 W–Ge (2.66 to 2.70 Å) and 6.8 Ge–Ge (2.53 Å) bonds per nm², for the two new faces together.", "The slab is bare and stoichiometric. A learned potential (PET-OMat) chose its cut and starting positions, from which r²SCAN relaxed it. A reconstruction may have been missed, and no other thickness was tried.", "The values leave out spin–orbit coupling."], "caution": "The crystal's structure or ground state is in some doubt; see the notes after the results.", "values": {"surface_energy_J_per_m2": 1.95, "work_function_eV": 4.96, "tensile_surface_stress_averaged_over_directions_N_per_m": 2.4, "outer_atoms_move_out_from_slab_middle_A": {"Ge": -0.12}}, "structure": {"cell": {"a": 6.377, "b": 3.466, "c": 8.538}, "sites": [["W", "4c", 0.2486, 0.25, 0.1706], ["Ge", "4c", 0.0645, 0.25, 0.8685], ["Ge", "4c", 0.1337, 0.25, 0.4598]], "relaxed_in": "r²SCAN", "starting_structure": "a calculated one from the Materials Project", "slab": {"atoms": 24, "thickness_A": 12.8, "surface_cell": {"a": 3.47, "b": 8.54, "gamma": 90.0}}}, "ground_state": {"method": "r²SCAN", "program": "dft", "energy_above_hull_meV_per_atom": 69, "magnetic_order": "none"}, "notes_on_the_results": {"notes": ["The remaining notes are on the crystal's structure and ground state.", "Learned potentials relaxed some other structures of this formula and put them higher, and DFT didn't calculate them, so one may still be lower."]}, "run_times": {"this_property": ["The learned potential PET-OMat, screening and relaxations of candidate slabs, 3 runs (at most 112 atoms): from 27 s (1 face) to 3.1 min (14 faces) on 16 vCPUs, summing to 4.0 min.", "r²SCAN relaxation in a fixed cell, 3 runs (cell with vacuum): from 1.8 min (24 atoms, 66 k-points, 4 steps) to 4.4 min (36 atoms, 33 k-points, 5 steps) on 16 vCPUs (AMD EPYC), summing to 8.4 min.", "r²SCAN single point, 6 runs: from 16 s (12 atoms, 1,152 k-points) to 90 s (36 atoms, 64 k-points, cell with vacuum) on 16 vCPUs (AMD EPYC), summing to 3.9 min.", "Together these used 4.4 vCPU-hours.", "These runs were for 3 cuts of its faces together."]}}